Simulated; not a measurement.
{"formula": "BaLaCuTe2S", "space_group": "Cmcm", "property": "lattice thermal conductivity", "of": {"temperature_K": 300}, "method": {"name": "harmonic phonons by finite displacements in r²SCAN+rVV10", "program": "Our DFT code for the forces and phonopy 4.13 for the interpolation, with our own scripts for the force constants and sums", "known_error": "In our tests of r²SCAN, 11 of 136 crystals with a measured structure had an imaginary mode, and in 7 crystals whose lowest mode was at 20i to 73i cm⁻¹, VASP's lay within 9 cm⁻¹ of it."}, "notes": ["The values leave out spin–orbit coupling.", "The remaining notes are on the crystal's structure and ground state.", "r²SCAN+rVV10 puts Cu's and Ag's filled d levels too high, so such a compound's gap is typically 0.6 to 1.1 eV too narrow, and can close.", "With spin–orbit coupling a gap in r²SCAN+rVV10 is usually too narrow, so it needn't be nearer the real one than the gap without."], "structure": {"cell": {"a": 4.382, "b": 14.683, "c": 10.999}, "sites": [["Ba", "4c", 0, 0.2811, 0.25], ["La", "4a", 0, 0, 0], ["Cu", "4c", 0, 0.5289, 0.25], ["Te", "8f", 0, 0.3527, 0.5702], ["S", "4c", 0, 0.9428, 0.25]], "relaxed_in": "r²SCAN+rVV10", "starting_structure": "a calculated one from the Open Quantum Materials Database"}, "values": {"conductivity_W_per_m_K": null}, "ground_state": {"method": "r²SCAN+rVV10", "program": "our DFT code", "energy_above_hull_meV_per_atom": 43, "magnetic_order": "none"}, "notes_on_the_results": {"notes": ["No conductivity was calculated, since the Boltzmann equation needs every phonon to be real.", "There are imaginary modes at 4 of the 6 wavevectors that were calculated. The lowest calculated mode is 34i cm⁻¹ at Γ. It has 89% of its kinetic energy on Cu, and moves the atoms mostly along a. Cu moves furthest. So the crystal would distort at 0 K, unless zero-point motion prevents it. Heat can make such a structure stable, which harmonic phonons can't show."]}, "run_times": {"this_property": ["Our DFT code, r²SCAN+rVV10 single point, 55 runs: from 19 s (12 atoms, 192 k-points) to 1.7 min (24 atoms, 96 k-points) on 16 vCPUs (AMD EPYC), summing to 56 min.", "Our DFT code, r²SCAN DFPT permittivity and Born charges with their ground state (12 atoms, 80 k-points, further k-points of its own for the field's response): 66 s on 16 vCPUs (AMD EPYC).", "phonopy, phonon spectrum and thermal properties from given force constants (12 atoms): 5 s on 4 vCPUs (Intel Xeon).", "phonopy, phonon density of states from given force constants (12 atoms): 2 s on 4 vCPUs (Intel Xeon).", "Together these used 15 vCPU-hours."]}}